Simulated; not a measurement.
{"formula": "Ba2BiScO6", "space_group": "Fm-3m", "property": "refractive index and optical absorption", "method": {"name": "r²SCAN by independent particles, moved to HSE06's gap, without excitons, local fields, phonons or spin–orbit coupling", "program": "dft", "known_error": "In our tests on 54 crystals with direct gaps over 1.2 eV, it missed the refractive index measured below the gap by 3% on average, while Abbe numbers were about a quarter too high, and absorption near the edge was often only half the measured."}, "notes": ["If p, d or f levels of Bi form a band edge, spin–orbit coupling mixes them, which can brighten a weak or forbidden transition, though not one that parity forbids.", "The onsets share the error of HSE06's gap. In our tests on 150 semiconductors to which it gave 1 to 4 eV, HSE06 missed the measured gap by 0.3 eV on average, and was up to about 1 eV too narrow in ionic ones.", "The remaining notes are on the crystal's structure and ground state.", "The gap in r²SCAN is typically 20 to 30% too narrow, by our tests."], "structure": {"cell": {"a": 8.383}, "sites": [["Ba", "8c", 0.25, 0.25, 0.25], ["Bi", "4a", 0, 0, 0], ["Sc", "4b", 0.5, 0.5, 0.5], ["O", "24e", 0.2499, 0, 0]], "relaxed_in": "r²SCAN", "starting_structure": "a calculated one, made by putting other elements into a structure from the Materials Project or the Crystallography Open Database and relaxing it with the learned potential PET-OMat"}, "values": {"refractive_index_at_long_wavelengths": 2.07, "electronic_permittivity": 4.27, "refractive_index_at_589_nm": 2.12, "abbe_number": 25, "onset_of_direct_absorption_at_1_per_μm_eV": 3.98, "onset_above_band_gap_eV": 0.52, "onset_of_direct_absorption_at_10_per_μm_eV": 4.35, "direct_absorption_at_589_nm_per_μm": 0, "efficiency_of_an_ideal_solar_cell_0.5_μm_thick_by_direct_absorption_percent": 0.0}, "ground_state": {"method": "r²SCAN", "program": "dft", "energy_above_hull_meV_per_atom": 0, "magnetic_order": "none"}, "notes_on_the_results": {"notes": ["Every transition is moved up by 1.06 eV, which makes the least direct gap 3.48 eV, as in HSE06. That is also its band gap, to within 0.02 eV.", "The transition across r²SCAN's least direct gap, at X, is forbidden or nearly so: its Kane energy 2|p|²/m is under 0.01 eV. The first transition at that point whose mean Kane energy is 1 eV or more lies 1.04 eV higher.", "Direct absorption that is under 1 per μm, but can still matter in a thick piece, begins at the least direct gap of 3.48 eV.", "Up to 10 eV, the mean ε₂, smoothed, has peaks of 4.3 at 4.7 eV, 7.8 at 7.6 eV and 5.5 at 9.6 eV.", "The remaining notes are on the crystal's structure and ground state.", "The crystal's relaxation began in space group R-3 with 10 atoms in the primitive cell, and ended within 0.03 Å of the higher symmetry of space group Fm-3m."]}, "run_times": {"this_property": ["HSE06 single point (10 atoms, 4×4×4 k-mesh): 9 s on 16 vCPUs (AMD EPYC).", "r²SCAN single point with independent-particle optics, 2 runs (10 atoms, 5×5×5 k-mesh): 9 s (1 k-point for the optics, 31 empty bands) and 15 min (47 empty bands) on 4 vCPUs (AMD EPYC).", "Together these used 62 vCPU-minutes."]}}